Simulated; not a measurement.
{"formula": "Cu2Al2SeS3", "space_group": "C2", "property": "point defect", "of": {"defect": "S on Se's site"}, "method": {"name": "HSE06 supercell at one k-point, with the atoms held where r²SCAN left them after a search in PBEsol, and corrected for its size", "program": "VASP 6.6.1, with our DFT code for the band gap and the permittivities, and pydefect 0.10.1 for the correction", "known_error": "This sort of defect wasn't checked systematically, but donors' levels deeper than 0.1 eV were 0.3 eV from measured ones on average, and anion vacancies' 0.5 eV."}, "notes": ["Charges from +2 to −2 were calculated, in a supercell of 48 atoms whose images lie 10.0 Å apart. There, at one mean-value k-point, away from Γ, VASP relaxed 15 defect structures with PBEsol, and then, with r²SCAN, the best at each charge that the defect held. A relaxation stops, often at its first step in the second functional, once it is predicted to gain under 4 meV more in the first or 8 meV in the second, and that gain is counted. One that runs out of steps may have up to 50 meV left. The size correction (after Kumagai and Oba) uses a static permittivity of 8.1 to 8.4 by axis.", "An electron that might trap itself beside it wasn't sought. Only the nearest neighbours are listed, so longer bonds may be left out.", "The remaining notes are on the crystal's structure and ground state.", "r²SCAN puts Cu's and Ag's filled d levels too high, so such a compound's gap is typically 0.6 to 1.1 eV too narrow, and can close."], "caution": "Some of these results are doubtful; see the notes after them.", "structure": {"cell": {"a": 11.871, "b": 5.365, "c": 5.369, "beta": 116.57}, "sites": [["Cu", "4c", 0.1321, 0, 0.8676], ["Al", "4c", 0.1274, 0.5205, 0.3839], ["Se", "2a", 0, 0.2625, 0], ["S", "2b", 0, 0.7578, 0.5], ["S", "4c", 0.2501, 0.2652, 0.7413]], "relaxed_in": "r²SCAN", "starting_structure": "a calculated one from the Open Quantum Materials Database"}, "values": {"host_band_gap_eV": 2.85, "stable_charges": [0], "transition_levels": []}, "ground_state": {"method": "r²SCAN", "program": "our DFT code", "energy_above_hull_meV_per_atom": 5, "magnetic_order": "none"}, "notes_on_the_results": {"notes": ["VASP then ran HSE06 on three of the defect's structures and on the perfect cell, with the atoms held. Those are the states that were stable in r²SCAN or might become so, and the hybrid hasn't tested any other charge. The valence-band top is the perfect cell's highest level, moved by r²SCAN's step from its k-point to the true top, and the gap of 2.8 eV is HSE06's by our DFT code.", "The defect is neutral at every Fermi level, with no level found in the gap. No positive state was found to be stable in the gap. No negative state was found to be stable in the gap (though the crossing (0/−2) lies only 0.11 eV inside the conduction band).", "Counting from the valence-band top, the study from r²SCAN's energies, in the same gap, has no level in the gap.", "At a charge of 0, it has 2 Al at 2.27 Å and 2 Cu at 2.33 Å, where Se had 2 Al at 2.38 Å and 2 Cu at 2.44 Å.", "At a charge of −2 at least one starting structure didn't settle, or rearranged the whole cell, and is left out.", "HSE06 often makes so wide a gap too narrow, by a few tenths of an eV or, in the widest, by over 2 eV, so levels may lie further from one edge or both than is given, and one just inside the true gap may be missed."]}, "run_times": {"this_property": ["Our DFT code, r²SCAN single point (8 atoms, 60 k-points): 7 s on 4 vCPUs (AMD EPYC).", "Our DFT code, HSE06 single point with band energies (8 atoms, 60 k-points, bands at 2 k-points): 55 s on 16 vCPUs (AMD EPYC).", "Our DFT code, r²SCAN single point with band energies (8 atoms, 128 k-points, bands at 4 k-points): 12 s on 4 vCPUs (AMD EPYC).", "Our DFT code, r²SCAN DFPT Γ-point phonons, permittivity and Born charges with their ground state (8 atoms, 96 k-points, further k-points of its own for the field's response): 36 s on 16 vCPUs (AMD EPYC).", "pydefect, finite-size charge corrections, 17 runs: 2 to 3 s each on 4 vCPUs, summing to 38 s.", "Its runs, timed or not, include those on the perfect crystal, and the semilocal search for the defect's structures."]}}